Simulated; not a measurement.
{"formula": "BaMgRhSi", "space_group": "P4/nmm", "property": "orbital make-up of the electronic states", "method": {"name": "r²SCAN, with Löwdin's projections of the states", "program": "our DFT code", "known_error": "In our tests on 61 crystals, our DFT code and VASP agreed within 0.05 eV on a centre and 1 point on a share nine times in ten, but another choice of orbitals often changes a share by 10 to 60% of itself, and typically moves a centre by 0.1 eV, or by 0.3 for an early metal's d and 0.7 for a metal's p."}, "notes": ["Our DFT code projects the states on free atoms' orbitals, made orthogonal by Löwdin's method, and our own script averages over energy, so counts and shares are approximate.", "A shell's centre is the mean energy of the middle 80% of its filled states, over all its element's atoms, and its marks are the means around their 10% and 90% points. Its count includes its share of the bonds, so a formally empty shell has one too.", "Energies are from the Fermi level, and states are counted down to −12 eV, or −17 for Ba 5p and Si 3p. A shell may have gaps between its marks, so its centre is a mean and needn't be a level. Weight in a distant band can pull a mark far out, and the centre too.", "Densities of states are of both spins, and are converged to about 5%, except beside narrow peaks and in dips. Those at the Fermi level are averaged over about 0.1 eV, so beside a steep edge they take in its tail.", "The rest of the states lies in shells that aren't named, such as most elements' outer s, or in no orbital, as between the atoms. Most metals' empty p shells aren't projected on, so their neighbours' counts and shares take in part of that weight.", "The empty d shell of Ba is projected on for the shares, and not for the counts.", "The d shell of Ba is wide enough to take in part of the neighbours' states, so its weight at the Fermi level can be too high.", "These states are calculated without spin–orbit coupling, which would split Ba 5p."], "values": {"filled_shells": {"Ba 5p": {"electrons_per_atom": 6.0, "centre_eV": -14.03, "lower_mark_eV": -14.3, "upper_mark_eV": -13.8}, "Rh 4d": {"electrons_per_atom": 8.4, "centre_eV": -3.15, "lower_mark_eV": -5.3, "upper_mark_eV": -1.5}, "Si 3p": {"electrons_per_atom": 3.1, "centre_eV": -2.97, "lower_mark_eV": -5.4, "upper_mark_eV": -0.6}}, "states_at_the_fermi_level_per_eV_per_atom": 0.35, "mean_states_per_eV_per_atom_in_ranges_from_the_fermi_level": {"−1.5 to 0 eV": 0.52, "−0.3 to 0 eV": 0.51, "0 to 0.3 eV": 0.29, "0 to 1.5 eV": 0.58}, "shares_at_the_fermi_level_percent": {"Ba 5d": 38, "Si 3p": 12, "Rh 4d": 11, "the rest": 39}, "states_at_the_fermi_level_per_eV_per_atom_of_its_element": {"Ba 5d": 0.53, "Rh 4d": 0.15, "Si 3p": 0.17}}, "structure": {"origin_choice": 2, "cell": {"a": 4.113, "c": 12.957}, "sites": [["Ba", "2c", 0.25, 0.25, 0.272], ["Mg", "2a", 0.75, 0.25, 0], ["Rh", "2b", 0.75, 0.25, 0.5], ["Si", "2c", 0.25, 0.25, 0.5911]], "relaxed_in": "r²SCAN", "starting_structure": "a calculated one from the Alexandria database"}, "ground_state": {"method": "r²SCAN", "program": "our DFT code", "energy_above_hull_meV_per_atom": 93, "magnetic_order": "none"}, "notes_on_the_results": {"notes": ["Within 1.5 eV of the Fermi level the density of states, per eV and atom and averaged over about 0.1 eV, is highest (1.05) at +0.85 eV. Within 1.5 eV of the Fermi level it is lowest (0.29) at +0.20 eV."]}, "run_times": {"this_property": ["Our DFT code, r²SCAN single point with density of states, 2 runs (8 atoms, 243 k-points, 1,280-point k-mesh for the density of states): 8 to 9 s each on 16 vCPUs (AMD EPYC).", "Of these, the runs added for the analysis of the shells (methods run: r²SCAN) used 2.4 vCPU-minutes.", "Of these, the runs added for the analysis of the Fermi level (methods run: r²SCAN) used 2.1 vCPU-minutes.", "A calculation may also rest on runs that weren't added for it."]}}